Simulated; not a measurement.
{"formula": "SrGaMoO5", "space_group": "C2/c", "property": "surface energy and band edges", "of": {"face": "(1 1 0)", "termination": "O, with Sr at 0.15 Å beneath it as cut"}, "method": {"name": "r²SCAN+U (U = 2.7 eV on Mo) on a slab, with HSE06 for the band edges that are marked so", "program": "dft", "known_error": "Magnets with a gap are untested, and on ten faces of other crystals ionisation energies were on average 0.8 eV too low in r²SCAN and 0.4 eV off in HSE06, and up to 1.7 and 1.1 too low. No slab in those tests had a U."}, "notes": ["The slab was started in the crystal's magnetic order, and no other was tried at the face.", "The moments are sizes, for each element's outermost atoms, however deep those lie. Each is within a sphere whose radius is about 0.4 of its atom's shortest bond, so a change in that bond at the face changes the value by that alone.", "The cut breaks 9.6 Sr–O (2.55 to 2.57 Å) and 4.8 Ga–O (1.85 Å) bonds per nm², for the two new faces together.", "The slab is bare and stoichiometric. A learned potential (PET-OMat) chose its cut and starting positions, from which r²SCAN+U relaxed it, with its middle held. A reconstruction may have been missed.", "The remaining notes are on the crystal's structure and ground state.", "The gap in r²SCAN+U may be too narrow, but a U on Mo or W can also open a gap in a crystal that is really a metal.", "r²SCAN+U can choose the wrong magnetic order, or give one to a crystal that really has none.", "A U can give moments to a compound with one d electron that really has none, as it does the metal SrVO₃, and VO₂, whose ions really pair."], "caution": "Some of these results are doubtful; see the notes after them.", "values": {"surface_energy_J_per_m2": 0.7, "ionisation_energy_eV": 4.32, "electron_affinity_eV": 3.21, "ionisation_energy_hse06_eV": 4.34, "electron_affinity_hse06_eV": 2.87, "gap_at_face_eV": 1.11, "tensile_surface_stress_averaged_over_directions_N_per_m": 0.1, "outer_atoms_move_out_from_slab_middle_A": {"O": -0.17}, "moment_within_spheres_of_topmost_atoms_μB": {"Mo": 0.48}, "their_moment_within_spheres_in_the_crystal_μB": {"Mo": 0.56}}, "structure": {"cell": {"a": 6.893, "b": 9.213, "c": 7.486, "beta": 114.72}, "sites": [["Sr", "4e", 0, 0.326, 0.25], ["Ga", "4e", 0, 0.6903, 0.25], ["Mo", "4a", 0, 0, 0], ["O", "4e", 0, 0.0563, 0.25], ["O", "8f", 0.0946, 0.2046, 0.5946], ["O", "8f", 0.2049, 0.4405, 0.9069]], "relaxed_in": "r²SCAN+U (U = 2.7 eV on Mo)", "starting_structure": "a calculated one from the Alexandria database", "slab": {"atoms": 96, "thickness_A": 15.5, "surface_cell": {"a": 7.49, "b": 11.51, "gamma": 75.5}}}, "ground_state": {"method": "r²SCAN+U", "program": "dft", "energy_above_hull_meV_per_atom": 66, "magnetic_order": "antiferromagnetic"}, "notes_on_the_results": {"notes": ["Relaxing forms new Ga–O bonds of 1.97 Å in place of severed ones.", "The surface energy isn't converged with thickness, or else the two slabs' spins or orbitals are in different states: a thinner slab gives 0.91 J/m².", "In HSE06 the crystal and the slab may have their open shells in different states, so its band edges are less sure.", "The surface stress isn't converged with thickness: a thinner slab gives -0.2 N/m.", "In the slab's middle, the orbitals that have a U started from the crystal's own filling. Near its faces they went on from a thinner slab's, which had started from that too. The free atoms were slightly shaken. Some or all of the outer Mo ions ended in another filling than the crystal's. The outer ions' other fillings weren't searched, and one may lie lower."]}, "run_times": {"this_property": ["The learned potential PET-OMat, first guess at the structure, which DFT may not use (32 atoms): 12 s on 4 vCPUs (AMD EPYC).", "The learned potential PET-OMat, screening and relaxations of candidate slabs, 5 runs: from 96 s (at most 96 atoms, 1 face) to 13 min (at most 96 atoms, 12 faces) on 16 vCPUs, summing to 30 min.", "r²SCAN+U relaxation in a fixed cell, 8 runs (spin-polarised): from 64 s (32 atoms, 30 k-points, 11 steps) to 8.9 min (96 atoms, 6 k-points, cell with vacuum, 9 steps) on 16 vCPUs, summing to 32 min.", "r²SCAN+U single point, 12 runs (spin-polarised): from 16 s (32 atoms, 30 k-points) to 12 min (128 atoms, 6 k-points, cell with vacuum) on 16 vCPUs (Intel Xeon), summing to 39 min.", "r²SCAN+U single point (128 atoms, 35 k-points, spin-polarised, cell with vacuum): 31 min on 32 vCPUs (Intel Xeon).", "r²SCAN+U single point with band energies, 2 runs (spin-polarised): 14 s (32 atoms, 3×3×3 k-mesh, bands at 1 k-point) and 6.0 min (96 atoms, 6 k-points, bands at 17 k-points, cell with vacuum) on 16 vCPUs (Intel Xeon).", "HSE06 single point with band energies (32 atoms, 3×3×3 k-mesh, bands at 4 k-points, spin-polarised): 4.8 min on 16 vCPUs (Intel Xeon).", "HSE06 single point with band energies (32 atoms, 3×3×3 k-mesh, bands at 4 k-points, spin-polarised): 61 s on 32 vCPUs (Intel Xeon).", "PBEsol+U single point, 2 runs (32 atoms, 8 k-points, spin-polarised): 15 to 17 s each on 4 vCPUs (AMD EPYC).", "PBEsol+U search for the lowest filling of the orbitals (32 atoms, 8 k-points, spin-polarised, light settings): 2.4 min on 4 vCPUs (AMD EPYC).", "HSE06 single point (64 atoms, 4 k-points, spin-polarised, cell with vacuum): 67 min on 32 vCPUs (Intel Xeon).", "Together these used 83 vCPU-hours.", "These runs were for 4 cuts of its faces together."]}}